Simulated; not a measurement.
{"formula": "Sr2MnGe2O7", "space_group": "P-42_1m", "property": "surface energy and band edges", "of": {"face": "(1 0 1)", "termination": "O (out of GeO2), with Sr at 0.35 Å, O at 1.24 Å, GeO (out of GeO2) at 1.41 Å and O at 1.67 Å beneath it as cut"}, "method": {"name": "r²SCAN+U (U = 1.7 eV on Mn) on a slab, with HSE06 for the band edges that are marked so", "program": "dft", "known_error": "Magnets with a gap are untested, and on ten faces of other crystals ionisation energies were on average 0.8 eV too low in r²SCAN and 0.4 eV off in HSE06, and up to 1.7 and 1.1 too low. No slab in those tests had a U."}, "notes": ["The slab was started in the crystal's magnetic order, and no other was tried at the face.", "The moments are sizes, for each element's outermost atoms, however deep those lie. Each is within a sphere whose radius is about 0.4 of its atom's shortest bond, so a change in that bond at the face changes the value by that alone.", "The cut isn't flat, but goes round some atoms.", "The cut breaks 17.1 Sr–O (2.58 to 2.85 Å) and 2.4 Mn–O (2.03 Å) bonds per nm², for the two new faces together.", "With a U, the d or f electrons at a face may have several states, and no other was sought.", "The slab is bare and stoichiometric. A learned potential (PET-OMat) chose its cut and starting positions, from which r²SCAN+U relaxed it, with its middle held. A reconstruction may have been missed.", "The remaining notes are on the crystal's structure and ground state.", "In our tests on oxides of divalent Mn or Ni, the gap in r²SCAN with a U was mostly too narrow, by up to 1.8 eV.", "r²SCAN+U can choose the wrong magnetic order, or give one to a crystal that really has none."], "caution": "Some of these results are doubtful; see the notes after them.", "values": {"surface_energy_J_per_m2": 0.84, "ionisation_energy_eV": 4.88, "electron_affinity_eV": 2.39, "ionisation_energy_hse06_eV": 5.52, "electron_affinity_hse06_eV": 2.07, "gap_at_face_eV": 2.49, "tensile_surface_stress_averaged_over_directions_N_per_m": 0.3, "outer_atoms_move_out_from_slab_middle_A": {"O": 0.0}, "moment_within_spheres_of_topmost_atoms_μB": {"Mn": 3.93}, "their_moment_within_spheres_in_the_crystal_μB": {"Mn": 4.04}}, "structure": {"cell": {"a": 8.294, "c": 5.32}, "sites": [["Sr", "4e", 0.1661, 0.6661, 0.4939], ["Mn", "2a", 0, 0, 0], ["Ge", "4e", 0.359, 0.859, 0.0565], ["O", "2c", 0, 0.5, 0.8127], ["O", "4e", 0.3614, 0.8614, 0.7327], ["O", "8f", 0.0806, 0.1843, 0.7835]], "relaxed_in": "r²SCAN+U (U = 1.7 eV on Mn)", "starting_structure": "a calculated one from the Materials Project", "slab": {"atoms": 120, "thickness_A": 22.4, "surface_cell": {"a": 8.29, "b": 9.85, "gamma": 90.0}}}, "ground_state": {"method": "r²SCAN+U", "program": "dft", "energy_above_hull_meV_per_atom": 0, "magnetic_order": "antiferromagnetic"}, "notes_on_the_results": {"notes": ["The surface stress isn't converged with thickness: a thinner slab gives 0.0 N/m."]}, "run_times": {"this_property": ["The learned potential PET-OMat, first guess at the structure, which DFT may not use (24 atoms): 8 s on 4 vCPUs (AMD EPYC).", "The learned potential PET-OMat, screening and relaxations of candidate slabs, 4 runs: from 3.2 min (at most 96 atoms, 1 face) to 10 min (at most 96 atoms, 10 faces) on 16 vCPUs, summing to 23 min.", "r²SCAN+U relaxation in a fixed cell, 10 runs (spin-polarised, cell with vacuum): from 2.5 min (72 atoms, 4 k-points, 6 steps) to 11 min (144 atoms, 4 k-points, 8 steps) on 16 vCPUs, summing to 51 min.", "r²SCAN+U single point, 18 runs (spin-polarised): from 19 s (48 atoms, 18 k-points) to 6.4 min (120 atoms, 9 k-points, cell with vacuum) on 16 vCPUs, summing to 38 min.", "r²SCAN+U single point, 2 runs (24 atoms, spin-polarised): 46 s (36 k-points) and 90 s (40 k-points) on 4 vCPUs (Intel Xeon).", "r²SCAN+U single point with band energies, 5 runs (spin-polarised, cell with vacuum): from 3.5 min (72 atoms, 8 k-points, bands at 22 k-points) to 11 min (72 atoms, 12 k-points, bands at 29 k-points) on 16 vCPUs, summing to 42 min.", "r²SCAN+U single point with band energies (24 atoms, 36 k-points, bands at 1 k-point, spin-polarised): 46 s on 4 vCPUs (Intel Xeon).", "HSE06 single point with band energies (24 atoms, 36 k-points, bands at 1 k-point, spin-polarised): 92 s on 16 vCPUs (AMD EPYC).", "HSE06 single point, 4 runs (spin-polarised, cell with vacuum): from 1.9 min (48 atoms, 6 k-points) to 18 min (96 atoms, 4 k-points) on 16 vCPUs, summing to 32 min.", "Together these used 50 vCPU-hours.", "These runs were for 5 cuts of its faces together."]}}